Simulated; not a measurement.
{"formula": "Mn2Rh9Ir", "space_group": "P4/mmm", "property": "Bader charges", "method": {"name": "r²SCAN, with Bader's analysis of the density", "program": "our DFT code", "known_error": "In our tests on over 100 crystals, our DFT code's and VASP's mean charges of an element differed by 0.01 e in the median, and by about 0.3 e at most, in perchlorates, where our DFT code's match a calculation with all the electrons."}, "notes": ["Sites are numbered by element in the order of the structure's list, and are given only where an element's atoms differ by 0.05 e or more.", "A Bader charge is not an oxidation state: in a salt it's usually smaller, and in an alloy it also counts how the atoms share the space.", "Our own script averages the atoms' charges, and gives any maximum of the density on a bond between two like atoms of a non-metal or metalloid to those atoms.", "Electrons between the atoms, as in an electride, count as an atom's unless the density has a maximum there.", "The values leave out spin–orbit coupling.", "The remaining notes are on the crystal's structure and ground state.", "r²SCAN can give a metal moments that are too large, or that the real one lacks, and can choose the wrong order."], "structure": {"cell": {"a": 3.797, "c": 11.456}, "sites": [["Mn", "2g", 0, 0, 0.3352], ["Rh", "1c", 0.5, 0.5, 0], ["Rh", "2e", 0, 0.5, 0.5], ["Rh", "2h", 0.5, 0.5, 0.3332], ["Rh", "4i", 0, 0.5, 0.165], ["Ir", "1a", 0, 0, 0]], "relaxed_in": "r²SCAN", "starting_structure": "a calculated one from the Alexandria database"}, "values": {"mean_charges_e": {"Mn": 0.9, "Rh": -0.19, "Ir": -0.13}, "charges_of_unlike_sites_e": {"Rh1": 0.05, "Rh2": -0.31, "Rh3": -0.3, "Rh4": -0.12}, "mean_basin_volumes_Å3": {"Mn": 9.9, "Rh": 14.5, "Ir": 15.1}}, "ground_state": {"method": "r²SCAN", "program": "our DFT code", "energy_above_hull_meV_per_atom": 14, "magnetic_order": "antiferromagnetic"}, "run_times": {"this_property": ["Our DFT code, r²SCAN single point with Bader charges (12 atoms, 486 k-points, spin-polarised): 28 s on 16 vCPUs (AMD EPYC)."]}}